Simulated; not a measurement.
{"formula": "Ba3Fe2ZrO8", "space_group": "P-3m1", "property": "band gap and magnetic moments under pressure", "method": {"name": "r²SCAN+U (U = 2.5 eV on Fe), from cells of slightly less and more volume with the shape and atoms relaxed, at 0 K", "program": "dft", "known_error": "In our tests of r²SCAN on nine mostly stiff crystals without moments, the gap's dE/d ln V was on average 1.0 eV from the measured one and its dE/dP 7 meV per GPa, though a soft crystal's error per GPa can be many times that, and those tests say nothing of a magnet's slopes."}, "notes": ["The remaining notes are on the crystal's structure and ground state.", "In our tests on oxides, the gap in r²SCAN with a U missed measured ones by 0.5 eV on average, and was about as often too wide as too narrow.", "r²SCAN+U can choose the wrong magnetic order, or give one to a crystal that really has none."], "caution": "Some of these results are doubtful; see the notes after them.", "values": {"gap_slope_with_pressure_meV_per_GPa": -10.3, "gap_slope_with_log_volume_eV": 1.03, "least_direct_gap_slope_with_log_volume_eV": 0.57, "log_moment_slope_with_log_volume": 0.06, "hydrostatic_bulk_modulus_GPa": 99.9}, "structure": {"cell": {"a": 5.882, "c": 7.485}, "sites": [["Ba", "1a", 0, 0, 0], ["Ba", "2d", "1/3", "2/3", 0.341], ["Fe", "2d", "1/3", "2/3", 0.7795], ["Zr", "1b", 0, 0, 0.5], ["O", "2d", "1/3", "2/3", 0.0184], ["O", "6i", 0.1642, 0.8358, 0.6689]], "relaxed_in": "r²SCAN+U (U = 2.5 eV on Fe)", "starting_structure": "a calculated one from the Alexandria database"}, "ground_state": {"method": "r²SCAN+U", "program": "dft", "energy_above_hull_meV_per_atom": 62, "band_gap_eV": 3.05, "magnetic_order": "antiferromagnetic"}, "notes_on_the_results": {"notes": ["With 2% less and more volume (steps of 0.02 in ln V), and the shape and atoms relaxed, in the same magnetic order, the pressure changes by +2.08 and −1.92 GPa, which is a bulk modulus of 99.9 GPa. Each 1% of volume changes a by 0.37% and c by 0.26%.", "The r²SCAN+U gap changes by −22 meV when squeezed and by +19 meV when stretched, so dE/d ln V is 1.03 eV and dE/dP is −10.3 meV per GPa.", "The least direct gap changes by −12 meV when squeezed and by +10 meV when stretched, so its dE/d ln V is 0.57 eV and its dE/dP is −5.7 meV per GPa.", "The integral of the spin density's size, which is 0.71 μB per atom, changes by −0.12% when squeezed and by +0.12% when stretched, so d ln m/d ln V is 0.06.", "A slope of under 1 eV in the volume is within the method's error, so even its sign is unsure."]}, "run_times": {"this_property": ["r²SCAN+U relaxation in a fixed cell, 5 runs (14 atoms, 240 k-points, spin-polarised): from 9 s (1 step) to 40 s (6 steps) on 16 vCPUs (AMD EPYC), summing to 1.7 min.", "r²SCAN+U single point with band energies, 3 runs (14 atoms, 240 k-points, bands at 37 k-points, spin-polarised): 11 to 24 s each on 16 vCPUs, summing to 46 s.", "Together these used 40 vCPU-minutes."]}}